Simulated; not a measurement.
{"series": "Responses to fields and strains: AlN with 3n Mg on cation sites and n anion vacancies, in a cell of 48 formula units, stress-free", "what_changes": "the number n", "about": "These values are gathered from the members' own records, and the series may have further members that aren't given here. A pair of members is compared in the methods that have both. The methods disagree on it if two put it in opposite orders, each by more than any stated margin, and it's otherwise too close to tell if one is within that margin. Signs are counted likewise. A percentage is null where the mean size is within the margin. Agreement between methods doesn't show that they're right.", "quantities": [{"quantity": "the wurtzite phase's static permittivity along c", "methods_and_checks": ["DFT, for one domain at 0 K, from structures that the learned potential PET-MAD proposed. Each functional has its own relaxations. Against measurements, the static permittivity of stress-free cells in r²SCAN+rVV10 had errors of −35 to +15% (9 values) in AlN and its alloys."], "members": [{"member": "n = 0 (Al48N48)", "r²SCAN+rVV10": 9.15, "r²SCAN": 9.17, "PBEsol": 9.79, "LDA": 9.53, "HSE06": 9.15}, {"member": "n = 1 (Al45Mg3N47)", "r²SCAN+rVV10": 9.35, "r²SCAN": 9.35, "PBEsol": 10.08, "LDA": 9.8, "HSE06": 9.24}, {"member": "n = 2 (Al42Mg6N46)", "r²SCAN+rVV10": 9.73, "r²SCAN": 9.69, "PBEsol": 10.6, "LDA": 10.28, "HSE06": 9.47}, {"member": "n = 3 (Al39Mg9N45)", "r²SCAN+rVV10": 10.01, "r²SCAN": 9.93, "PBEsol": 10.91, "LDA": 10.56, "HSE06": 9.68}], "agreement": {"margin": 0.05, "all methods": {"on_each_member's_sign": {"agree": 4, "disagree": 0}, "on_each_pair's_order": {"agree": 6, "disagree": 0}}, "r²SCAN against r²SCAN+rVV10": {"on_each_member's_sign": {"agree": 4, "disagree": 0}, "on_each_pair's_order": {"agree": 6, "disagree": 0}, "mean_difference": -0.025, "mean_absolute_difference_as_percent_of_the_mean_size": 0.4, "mean_absolute_difference_in_changes_between_members_as_percent_of_their_mean_size": 11.5}, "PBEsol against r²SCAN+rVV10": {"on_each_member's_sign": {"agree": 4, "disagree": 0}, "on_each_pair's_order": {"agree": 6, "disagree": 0}, "mean_difference": 0.785, "mean_absolute_difference_as_percent_of_the_mean_size": 8.2, "mean_absolute_difference_in_changes_between_members_as_percent_of_their_mean_size": 31.1}, "LDA against r²SCAN+rVV10": {"on_each_member's_sign": {"agree": 4, "disagree": 0}, "on_each_pair's_order": {"agree": 6, "disagree": 0}, "mean_difference": 0.482, "mean_absolute_difference_as_percent_of_the_mean_size": 5.0, "mean_absolute_difference_in_changes_between_members_as_percent_of_their_mean_size": 20.6}, "HSE06 against r²SCAN+rVV10": {"on_each_member's_sign": {"agree": 4, "disagree": 0}, "on_each_pair's_order": {"agree": 6, "disagree": 0}, "mean_difference": -0.175, "mean_absolute_difference_as_percent_of_the_mean_size": 1.8, "mean_absolute_difference_in_changes_between_members_as_percent_of_their_mean_size": 38.5}}}, {"quantity": "the wurtzite phase's e33, in C/m²", "methods_and_checks": ["DFT, for one domain at 0 K, from structures that the learned potential PET-MAD proposed. Each functional has its own relaxations. Against measurements, the constants e of stress-free cells in r²SCAN+rVV10 had errors of −13 to +24% (14 values) in AlN and its alloys."], "members": [{"member": "n = 0 (Al48N48)", "r²SCAN+rVV10": 1.51, "r²SCAN": 1.46, "PBEsol": 1.59, "LDA": 1.64, "HSE06": 1.53}, {"member": "n = 1 (Al45Mg3N47)", "r²SCAN+rVV10": 1.63, "r²SCAN": 1.57, "PBEsol": 1.7, "LDA": 1.76, "HSE06": 1.62}, {"member": "n = 2 (Al42Mg6N46)", "r²SCAN+rVV10": 1.72, "r²SCAN": 1.66, "PBEsol": 1.78, "LDA": 1.83, "HSE06": 1.68}, {"member": "n = 3 (Al39Mg9N45)", "r²SCAN+rVV10": 1.93, "r²SCAN": 1.85, "PBEsol": 1.98, "LDA": 2.04, "HSE06": 1.86}], "agreement": {"margin": 0.015, "all methods": {"on_each_member's_sign": {"agree": 4, "disagree": 0}, "on_each_pair's_order": {"agree": 6, "disagree": 0}}, "r²SCAN against r²SCAN+rVV10": {"on_each_member's_sign": {"agree": 4, "disagree": 0}, "on_each_pair's_order": {"agree": 6, "disagree": 0}, "mean_difference": -0.0625, "mean_absolute_difference_as_percent_of_the_mean_size": 3.7, "mean_absolute_difference_in_changes_between_members_as_percent_of_their_mean_size": 6.7}, "PBEsol against r²SCAN+rVV10": {"on_each_member's_sign": {"agree": 4, "disagree": 0}, "on_each_pair's_order": {"agree": 6, "disagree": 0}, "mean_difference": 0.065, "mean_absolute_difference_as_percent_of_the_mean_size": 3.8, "mean_absolute_difference_in_changes_between_members_as_percent_of_their_mean_size": 7.4}, "LDA against r²SCAN+rVV10": {"on_each_member's_sign": {"agree": 4, "disagree": 0}, "on_each_pair's_order": {"agree": 6, "disagree": 0}, "mean_difference": 0.12, "mean_absolute_difference_as_percent_of_the_mean_size": 7.1, "mean_absolute_difference_in_changes_between_members_as_percent_of_their_mean_size": 5.9}, "HSE06 against r²SCAN+rVV10": {"on_each_member's_sign": {"agree": 4, "disagree": 0}, "on_each_pair's_order": {"agree": 6, "disagree": 0}, "mean_difference": -0.025, "mean_absolute_difference_as_percent_of_the_mean_size": 2.1, "mean_absolute_difference_in_changes_between_members_as_percent_of_their_mean_size": 22.2}}}, {"quantity": "the wurtzite phase's d33 with its plane clamped, in pm/V", "methods_and_checks": ["DFT, for one domain at 0 K, from structures that the learned potential PET-MAD proposed. Each functional has its own relaxations. Against measurements, the constants d of stress-free cells in r²SCAN+rVV10 had errors of −22 to +28% (9 values) in AlN and its alloys."], "members": [{"member": "n = 0 (Al48N48)", "r²SCAN+rVV10": 3.92, "r²SCAN": 3.81, "PBEsol": 4.48, "LDA": 4.43, "HSE06": 4.02}, {"member": "n = 1 (Al45Mg3N47)", "r²SCAN+rVV10": 4.82, "r²SCAN": 4.66, "PBEsol": 5.51, "LDA": 5.43, "HSE06": 4.82}, {"member": "n = 2 (Al42Mg6N46)", "r²SCAN+rVV10": 5.78, "r²SCAN": 5.56, "PBEsol": 6.5, "LDA": 6.42, "HSE06": 5.65}, {"member": "n = 3 (Al39Mg9N45)", "r²SCAN+rVV10": 7.93, "r²SCAN": 7.5, "PBEsol": 8.94, "LDA": 8.8, "HSE06": 7.59}], "agreement": {"margin": 0.05, "all methods": {"on_each_member's_sign": {"agree": 4, "disagree": 0}, "on_each_pair's_order": {"agree": 6, "disagree": 0}}, "r²SCAN against r²SCAN+rVV10": {"on_each_member's_sign": {"agree": 4, "disagree": 0}, "on_each_pair's_order": {"agree": 6, "disagree": 0}, "mean_difference": -0.23, "mean_absolute_difference_as_percent_of_the_mean_size": 4.1, "mean_absolute_difference_in_changes_between_members_as_percent_of_their_mean_size": 7.9}, "PBEsol against r²SCAN+rVV10": {"on_each_member's_sign": {"agree": 4, "disagree": 0}, "on_each_pair's_order": {"agree": 6, "disagree": 0}, "mean_difference": 0.745, "mean_absolute_difference_as_percent_of_the_mean_size": 13.3, "mean_absolute_difference_in_changes_between_members_as_percent_of_their_mean_size": 10.6}, "LDA against r²SCAN+rVV10": {"on_each_member's_sign": {"agree": 4, "disagree": 0}, "on_each_pair's_order": {"agree": 6, "disagree": 0}, "mean_difference": 0.657, "mean_absolute_difference_as_percent_of_the_mean_size": 11.7, "mean_absolute_difference_in_changes_between_members_as_percent_of_their_mean_size": 8.5}, "HSE06 against r²SCAN+rVV10": {"on_each_member's_sign": {"agree": 4, "disagree": 0}, "on_each_pair's_order": {"agree": 6, "disagree": 0}, "mean_difference": -0.0925, "mean_absolute_difference_as_percent_of_the_mean_size": 2.5, "mean_absolute_difference_in_changes_between_members_as_percent_of_their_mean_size": 11.2}}}, {"quantity": "the wurtzite phase's thickness coupling kt², in %", "methods_and_checks": ["DFT, for one domain at 0 K, from structures that the learned potential PET-MAD proposed. Each functional has its own relaxations. Against measurements, the coupling of stress-free cells in r²SCAN+rVV10 had errors of −4 to +94% (7 values) in AlN and its alloys."], "members": [{"member": "n = 0 (Al48N48)", "r²SCAN+rVV10": 6.8, "r²SCAN": 6.4, "PBEsol": 7.6, "LDA": 7.9, "HSE06": 7.1}, {"member": "n = 1 (Al45Mg3N47)", "r²SCAN+rVV10": 8.6, "r²SCAN": 8.1, "PBEsol": 9.5, "LDA": 9.9, "HSE06": 8.7}, {"member": "n = 2 (Al42Mg6N46)", "r²SCAN+rVV10": 10.3, "r²SCAN": 9.7, "PBEsol": 11.0, "LDA": 11.4, "HSE06": 10.2}, {"member": "n = 3 (Al39Mg9N45)", "r²SCAN+rVV10": 14.7, "r²SCAN": 13.6, "PBEsol": 15.5, "LDA": 16.1, "HSE06": 14.2}], "agreement": {"margin": 0.15, "all methods": {"on_each_member's_sign": {"agree": 4, "disagree": 0}, "on_each_pair's_order": {"agree": 6, "disagree": 0}}, "r²SCAN against r²SCAN+rVV10": {"on_each_member's_sign": {"agree": 4, "disagree": 0}, "on_each_pair's_order": {"agree": 6, "disagree": 0}, "mean_difference": -0.65, "mean_absolute_difference_as_percent_of_the_mean_size": 6.4, "mean_absolute_difference_in_changes_between_members_as_percent_of_their_mean_size": 8.7}, "PBEsol against r²SCAN+rVV10": {"on_each_member's_sign": {"agree": 4, "disagree": 0}, "on_each_pair's_order": {"agree": 6, "disagree": 0}, "mean_difference": 0.8, "mean_absolute_difference_as_percent_of_the_mean_size": 7.9, "mean_absolute_difference_in_changes_between_members_as_percent_of_their_mean_size": 2.4}, "LDA against r²SCAN+rVV10": {"on_each_member's_sign": {"agree": 4, "disagree": 0}, "on_each_pair's_order": {"agree": 6, "disagree": 0}, "mean_difference": 1.23, "mean_absolute_difference_as_percent_of_the_mean_size": 12.1, "mean_absolute_difference_in_changes_between_members_as_percent_of_their_mean_size": 4.3}, "HSE06 against r²SCAN+rVV10": {"on_each_member's_sign": {"agree": 4, "disagree": 0}, "on_each_pair's_order": {"agree": 6, "disagree": 0}, "mean_difference": -0.05, "mean_absolute_difference_as_percent_of_the_mean_size": 2.5, "mean_absolute_difference_in_changes_between_members_as_percent_of_their_mean_size": 10.2}}}, {"quantity": "the wurtzite phase's C33, in GPa", "methods_and_checks": ["DFT, for one domain at 0 K, from structures that the learned potential PET-MAD proposed. Each functional has its own relaxations. Against measurements, the stiffness of stress-free cells in r²SCAN+rVV10 had errors of −16 to +14% (19 values) in AlN and its alloys."], "members": [{"member": "n = 0 (Al48N48)", "r²SCAN+rVV10": 384.0, "r²SCAN": 384.0, "PBEsol": 354.0, "LDA": 371.0, "HSE06": 381.0}, {"member": "n = 1 (Al45Mg3N47)", "r²SCAN+rVV10": 337.0, "r²SCAN": 338.0, "PBEsol": 309.0, "LDA": 324.0, "HSE06": 336.0}, {"member": "n = 2 (Al42Mg6N46)", "r²SCAN+rVV10": 297.0, "r²SCAN": 299.0, "PBEsol": 273.0, "LDA": 286.0, "HSE06": 298.0}, {"member": "n = 3 (Al39Mg9N45)", "r²SCAN+rVV10": 243.0, "r²SCAN": 246.0, "PBEsol": 222.0, "LDA": 232.0, "HSE06": 246.0}], "agreement": {"margin": 1.5, "all methods": {"on_each_member's_sign": {"agree": 4, "disagree": 0}, "on_each_pair's_order": {"agree": 6, "disagree": 0}}, "r²SCAN against r²SCAN+rVV10": {"on_each_member's_sign": {"agree": 4, "disagree": 0}, "on_each_pair's_order": {"agree": 6, "disagree": 0}, "mean_difference": 1.5, "mean_absolute_difference_as_percent_of_the_mean_size": 0.5, "mean_absolute_difference_in_changes_between_members_as_percent_of_their_mean_size": 2.2}, "PBEsol against r²SCAN+rVV10": {"on_each_member's_sign": {"agree": 4, "disagree": 0}, "on_each_pair's_order": {"agree": 6, "disagree": 0}, "mean_difference": -25.8, "mean_absolute_difference_as_percent_of_the_mean_size": 8.2, "mean_absolute_difference_in_changes_between_members_as_percent_of_their_mean_size": 6.7}, "LDA against r²SCAN+rVV10": {"on_each_member's_sign": {"agree": 4, "disagree": 0}, "on_each_pair's_order": {"agree": 6, "disagree": 0}, "mean_difference": -12.0, "mean_absolute_difference_as_percent_of_the_mean_size": 3.8, "mean_absolute_difference_in_changes_between_members_as_percent_of_their_mean_size": 1.7}, "HSE06 against r²SCAN+rVV10": {"on_each_member's_sign": {"agree": 4, "disagree": 0}, "on_each_pair's_order": {"agree": 6, "disagree": 0}, "mean_difference": 0.0, "mean_absolute_difference_as_percent_of_the_mean_size": 0.6, "mean_absolute_difference_in_changes_between_members_as_percent_of_their_mean_size": 4.3}}}]}